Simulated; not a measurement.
{"formula": "Ag2InSnSe4", "space_group": "Pmn2_1", "property": "plasma frequency and Fermi velocity", "method": {"name": "r²SCAN+rVV10", "program": "The DFT code and BoltzTraP2 26.3.1", "known_error": "In our tests on 28 metals, its plasma frequencies missed the measured ones by 13% in the median and were mostly too high, most of all in the magnets Fe and FeSn, at 1.7 and 2.6 times the measured."}, "notes": ["BoltzTraP2 interpolated the bands from 220 irreducible k-points. The sums over the Fermi surface are at 300 K, without spin–orbit coupling. The plasma frequency is Drude's, unscreened. All electrons are taken to have one mean free path λ, which isn't calculated. Correlations that make electrons heavier are left out."], "caution": "Some of these results are doubtful; see the notes after them.", "structure": {"cell": {"a": 9.107, "b": 7.207, "c": 6.85}, "sites": [["Ag", "4b", 0.2514, 0.1882, 0], ["In", "2a", 0, 0.6612, 0.0039], ["Sn", "2a", 0, 0.3101, 0.5178], ["Se", "2a", 0, 0.3208, 0.1295], ["Se", "2a", 0, 0.663, 0.6203], ["Se", "4b", 0.236, 0.8326, 0.1157]], "relaxed_in": "r²SCAN+rVV10", "starting_structure": "a calculated one from the Alexandria database"}, "values": {"plasma_frequency_eV": 2.48, "rms_fermi_velocity_1e5_m_per_s": 5.79, "resistivity_times_mean_free_path_1e-16_ohm_m2": 46.5, "lowest_plasma_frequency_eV": 0.55, "highest_plasma_frequency_eV": 4.19, "resistivity_times_mean_free_path_along_best_axis_1e-16_ohm_m2": 16.3, "resistivity_times_mean_free_path_along_worst_axis_1e-16_ohm_m2": 960}, "ground_state": {"method": "r²SCAN+rVV10", "program": "dft", "energy_above_hull_meV_per_atom": 89, "magnetic_order": "none"}, "notes_on_the_results": {"notes": ["The plasma frequency is 4.19 eV along a, 0.79 along b and 0.55 along c, with a root mean square of 2.48. On their own k-mesh, these sums have 0.20 states per eV and atom at the Fermi level.", "The resistivity times λ is 16.3 × 10⁻¹⁶ Ω m² along a, 447 along b and 960 along c, with a harmonic mean of 46.5.", "Its free electrons move almost only along one direction. Such a metal often opens a gap by a Peierls distortion, which needs a larger cell or less symmetry than the relaxation allows."]}, "run_times": {"this_property": ["r²SCAN+rVV10 single point with band energies, 5 runs (16 atoms, 96 k-points): from 21 s (bands at 39 k-points) to 87 s (bands at 320 k-points) on 16 vCPUs (AMD EPYC), summing to 4.6 min.", "BoltzTraP2, band interpolation and Boltzmann transport, 3 runs (16 atoms, 2 bands): from 2 s (39 irreducible k-points) to 2 s (220 irreducible k-points) on 4 vCPUs (AMD EPYC), summing to 6 s.", "Together these used 74 vCPU-minutes."]}}